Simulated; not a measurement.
{"material": "ZrO2 with Ti on 12.5% of the cation sites, as a (001) film at 0% biaxial strain", "series": ["ZrO2 with n Ti on cation sites, in a cell of 32 formula units, as a (001) film at 0% strain: the number n changes", "Fluorite oxides with 4 Ti on cation sites, in a cell of 32 formula units, as a (001) film at 0% strain: the host changes", "ZrO2 with 4 X on cation sites, in a cell of 32 formula units, as a (001) film at 0% strain: the element X changes", "ZrO2 with 4 Ti on cation sites, in a cell of 32 formula units, as a (001) film: the strain changes"], "method": "Plane-wave PAW DFT in our DFT code, with static nuclei, in a neutral periodic cell of 32 formula units, Zr28Ti4O64. Structures were searched with the learned potential PET-MAD, which also proposed the steps, and relaxed on r²SCAN+rVV10's forces at the k-point (¼, ¼, ¼). Values in r²SCAN, PBEsol and LDA are each relaxed again in that functional, on its own lattice, and HSE06's are single points on the r²SCAN+rVV10 structures. Energies, gaps and charges are taken on four k-points that include Γ, after a search for lower electronic states, which also tries spin in the main method, and in the others if the gap is narrow. A gap is between the last filled and the first empty level there, a defect's included. The smooth cutoff is centred at 570 eV, or 510 eV in HSE06. The film is a bulk cell with no surfaces, whose plane is held at this strain from the same composition's stress-free polar phase (positive is tensile). It can stretch and shear out of that plane. The polar phase's long axis is a, its polar and spacer layers alternate along b, and its polar axis is c. Space groups are those of the pure oxides. The starting state was tested for a plateau by relaxing its atoms further, towards 0.001 eV/Å, and then its cell if they moved, and any fall of over 0.5 meV per formula unit was kept. The reversed states and any minimum on a route weren't tested so. The cations are in one fixed quasi-random arrangement. Coordinations are Hoppe's effective ones, with their weighted bond lengths. The dopants' and vacancies' sites aren't searched again in the reversed state, so it can differ in energy. Uniform reversal is a climbing elastic band on which the rows of anions along c are held in step, as is the ions' net shift along a and b. The atoms are otherwise free. A barrier is its top over the starting state. That top wasn't tested for a second unstable direction, so a lower way may lie beside it. The polarisation is half the charge that a reversal moves along c, by Berry phases. Those phases, and the images' and the reversed state's energies, are at (¼, ¼, ¼). The steepest slope is the field along c at which the band's own path would run downhill throughout. Nothing is relaxed in a field, so it only estimates the intrinsic coercive field. Real films switch by nuclei and moving walls, at lower fields. The free path holds no atoms, and its barrier depends on the cell's size. It was searched with PET-MAD, on which its way between the saddles rests. The other methods have only the saddle that is highest in the main one.", "known_errors": ["The checks against measurements give mean differences, for r²SCAN+rVV10 unless another method is named. Our marks were set beforehand. A value's is in brackets, and changes between compositions or stresses have to be within 50% of their size, with 80% going the right way.", "The polarisation by the tetragonal route, against spontaneous ones inferred from Y-doped HfO2 films: 12% off on 3 values (mark 20%). This met our marks.", "That polarisation, against √3 times the remanent one of (111) HfO2 films with Ce, Y or Zr: 2.1 times as large on 5 values (mark 20%); the changes are 46% off; 2 of 2 go the right way. This missed our marks. A remanent value counts only the part of a film that is polar and switches.", "The steepest slope of a uniform reversal's energy against its polarisation, on the route where it's least, against the coercive fields along c of (111) HfO2 films with Ce, Y or Zr: 7.7 times as large on 5 values (mark 50%). This missed our marks. Films switch by nuclei and moving walls.", "Barriers have no measured values. Other dopants weren't checked, nor the effects of vacancies or strain.", "VASP's r²SCAN+rVV10 differs by 4% on 22 barriers (of 74 meV per formula unit on average).", "In undoped crystals, on 24 barriers (of 106 meV per formula unit on average), the differences from the RPA are 5% for r²SCAN+rVV10, 7% for r²SCAN, 5% for PBEsol, 9% for LDA and 12% for HSE06.", "The free path is searched twice, the second time harder, and the lower sound one is kept. ", "Our DFT code warns that the Berry phases' mesh is coarse, but 2×2×4 k-points changed 15 polarisations by 0.3% at most.", "Another quasi-random arrangement of the dopants changed 48 uniform barriers by 11% on average, and 37 meV per formula unit at most."], "doubts": ["Some of these results are doubtful; see the notes after them."], "starting_state": {"r²SCAN+rVV10": {"a_b_c_A": [5.26, 5.017, 5.057], "angles_deg": [90.5, 89.7, 90.0], "volume_per_cation_site_A3": 33.36, "by_element": {"Ti": {"coordination": 5.8, "bond_A": 2.0, "bader_charge_e": 2.36}, "Zr": {"coordination": 6.7, "bond_A": 2.139, "bader_charge_e": 2.69}, "O": {"coordination": 3.3, "bond_A": 2.117, "bader_charge_e": -1.32}}, "mean_anion_shifts_from_fluorite_A": {"tetragonal_along_a": 0.373, "polar_along_c": 0.263, "antipolar_along_c": 0.271}, "mean_stress_in_the_plane_GPa": -0.2}, "gap_eV": {"r²SCAN+rVV10": 3.35, "HSE06": 4.61}}, "uniform_reversal": {"by the tetragonal structure": {"motion": "The threefold oxygens go back through their fluorite sites, and the same layers end polar.", "barrier_meV_per_formula_unit": {"r²SCAN+rVV10": 38.3, "PBEsol": 37.7, "LDA": 42.4, "HSE06": 34.1}, "polarisation_uC_per_cm2": {"r²SCAN+rVV10": 51.3, "r²SCAN": 45.5, "PBEsol": 53.2, "LDA": 57.5}, "steepest_slope_as_a_field_there_and_back_MV_per_cm": {"r²SCAN+rVV10": [10.9, 10.0], "PBEsol": [9.7, 9.7], "LDA": [8.6, 11.5]}, "reversed_state's_energy_meV_per_formula_unit": {"r²SCAN+rVV10": 4.4, "r²SCAN": 6.7, "PBEsol": 3.5, "LDA": 2.6}, "no_field": "In r²SCAN the band takes another way, or is too irregular for one.", "r²SCAN+rVV10": {"tetragonal_minimum": "yes", "anions'_mean_travel_against_the_cations_A": 0.542, "effective_charge_of_an_anion_over_that_travel_e": -1.97, "images": {"charge_switched_uC_per_cm2": [0.0, 7.5, 16.5, 28.0, 35.2, 44.0, 55.1, 59.2, 67.1, 76.2, 85.6, 94.3, 102.6], "energy_meV_per_formula_unit": [0.0, 4.7, 14.9, 20.7, 18.3, 12.4, 8.0, 16.2, 30.9, 38.5, 30.8, 13.5, 4.4], "largest_force_left_eV_per_A": 0.03}}, "top": {"r²SCAN+rVV10": {"a_b_c_A": [5.26, 5.017, 5.075], "angles_deg": [89.6, 88.8, 90.0], "volume_per_cation_site_A3": 33.47, "by_element": {"Ti": {"coordination": 4.7, "bond_A": 1.933, "bader_charge_e": 2.34}, "Zr": {"coordination": 6.3, "bond_A": 2.126, "bader_charge_e": 2.69}, "O": {"coordination": 3.0, "bond_A": 2.097, "bader_charge_e": -1.32}}, "mean_anion_shifts_from_fluorite_A": {"tetragonal_along_a": 0.346, "polar_along_c": -0.137, "antipolar_along_c": -0.12}, "mean_stress_in_the_plane_GPa": -1.7}, "gap_eV": {"r²SCAN+rVV10": 3.48, "HSE06": 4.73}}}, "with the layers changing roles": {"motion": "The spacer layers turn polar as the polar ones turn into spacers. Halfway is the Pbcn structure, or the tetragonal one where the antipolar shift vanishes.", "barrier_meV_per_formula_unit": {"r²SCAN+rVV10": 29.5, "r²SCAN": 22.5, "PBEsol": 32.1, "LDA": 37.7, "HSE06": 24.4}, "polarisation_uC_per_cm2": {"r²SCAN+rVV10": 49.5, "r²SCAN": 42.7, "PBEsol": 52.0, "LDA": 57.1}, "steepest_slope_as_a_field_there_and_back_MV_per_cm": {"r²SCAN+rVV10": [7.5, 6.6], "r²SCAN": [5.9, 5.2], "PBEsol": [7.9, 6.9], "LDA": [9.5, 8.5]}, "reversed_state's_energy_meV_per_formula_unit": {"r²SCAN+rVV10": -0.4, "r²SCAN": -2.4, "PBEsol": -0.2, "LDA": 0.6}, "antipolar_shift_near_halfway_A": {"r²SCAN+rVV10": 0.07, "r²SCAN": 0.09, "PBEsol": 0.06, "LDA": 0.04}, "r²SCAN+rVV10": {"anions'_mean_travel_against_the_cations_A": 0.524, "effective_charge_of_an_anion_over_that_travel_e": -1.97, "images": {"charge_switched_uC_per_cm2": [0.0, 9.6, 19.4, 30.4, 39.8, 48.7, 53.5, 55.9, 61.5, 69.1, 78.7, 88.5, 99.0], "energy_meV_per_formula_unit": [0.0, 8.5, 22.9, 29.4, 26.5, 22.4, 21.0, 21.3, 23.1, 24.8, 20.7, 8.5, -0.4], "largest_force_left_eV_per_A": 0.04}}, "top": {"r²SCAN+rVV10": {"a_b_c_A": [5.26, 5.017, 5.071], "angles_deg": [90.9, 88.8, 90.0], "volume_per_cation_site_A3": 33.44, "by_element": {"Ti": {"coordination": 5.2, "bond_A": 1.957, "bader_charge_e": 2.36}, "Zr": {"coordination": 6.2, "bond_A": 2.123, "bader_charge_e": 2.69}, "O": {"coordination": 3.0, "bond_A": 2.096, "bader_charge_e": -1.32}}, "mean_anion_shifts_from_fluorite_A": {"tetragonal_along_a": 0.341, "polar_along_c": 0.097, "antipolar_along_c": 0.116}}, "gap_eV": {"r²SCAN+rVV10": 3.52, "HSE06": 4.8}}}, "across the cation planes": {"motion": "The threefold oxygens go on through a plane of cations, by the Pbcm structure. That moves charge the opposite way to the other two routes.", "barrier_meV_per_formula_unit": {"r²SCAN+rVV10": 107.1, "r²SCAN": 125.9, "PBEsol": 109.0, "LDA": 102.7, "HSE06": 142.5}, "polarisation_uC_per_cm2": {"r²SCAN+rVV10": 71.2, "r²SCAN": 76.9, "PBEsol": 69.8, "LDA": 67.3}, "steepest_slope_as_a_field_there_and_back_MV_per_cm": {"r²SCAN+rVV10": [11.8, 11.9], "r²SCAN": [12.6, 12.5], "PBEsol": [12.6, 12.6], "LDA": [13.0, 13.0]}, "reversed_state's_energy_meV_per_formula_unit": {"r²SCAN+rVV10": 0.3, "r²SCAN": 0.8, "PBEsol": 0.2, "LDA": 0.0}, "r²SCAN+rVV10": {"anions'_mean_travel_against_the_cations_A": 0.732, "effective_charge_of_an_anion_over_that_travel_e": -2.03, "images": {"charge_switched_uC_per_cm2": [0.0, 9.5, 20.4, 33.7, 51.0, 71.7, 91.6, 108.3, 121.4, 132.6, 142.4], "energy_meV_per_formula_unit": [0.0, 6.7, 27.9, 60.1, 91.3, 107.1, 92.2, 62.1, 30.7, 7.9, 0.3], "largest_force_left_eV_per_A": 0.03}}, "top": {"r²SCAN+rVV10": {"a_b_c_A": [5.26, 5.017, 4.95], "volume_per_cation_site_A3": 32.66, "by_element": {"Ti": {"coordination": 5.6, "bond_A": 1.982, "bader_charge_e": 2.34}, "Zr": {"coordination": 6.3, "bond_A": 2.139, "bader_charge_e": 2.68}, "O": {"coordination": 3.1, "bond_A": 2.102, "bader_charge_e": -1.32}}, "mean_anion_shifts_from_fluorite_A": {"tetragonal_along_a": 0.364, "polar_along_c": 0.619, "antipolar_along_c": 0.619}, "mean_stress_in_the_plane_GPa": 2.7}, "gap_eV": {"r²SCAN+rVV10": 3.41, "HSE06": 4.64}}}}, "easiest_uniform_route": {"r²SCAN+rVV10": "with the layers changing roles", "PBEsol": "with the layers changing roles", "LDA": "with the layers changing roles", "HSE06": "with the layers changing roles"}, "lowest_free_path_found": {"search": "PET-MAD relaxed 14 paths, towards 3 reversed states. The one that was kept, by its r²SCAN+rVV10 top, began as the route with the layers changing roles, taken as a moving front. It has 2 high summits in PET-MAD, of which r²SCAN+rVV10 refined 1.", "barrier_meV_per_formula_unit": {"r²SCAN+rVV10": 16.8, "r²SCAN": 12.0, "PBEsol": 19.4, "LDA": 22.5, "HSE06": 8.8}, "r²SCAN+rVV10": {"barrier_eV_per_cell": 0.54, "barrier_over_the_lowest_uniform_one": 0.57, "rows_of_oxygen_at_the_top": {"under a fifth of the way": 6, "on their way": 10, "over four fifths of the way": 0}}, "top": {"r²SCAN+rVV10": {"a_b_c_A": [5.26, 5.017, 5.083], "angles_deg": [91.0, 89.4, 90.0], "volume_per_cation_site_A3": 33.52, "by_element": {"Ti": {"coordination": 5.2, "bond_A": 1.945, "bader_charge_e": 2.36}, "Zr": {"coordination": 6.3, "bond_A": 2.127, "bader_charge_e": 2.69}, "O": {"coordination": 3.0, "bond_A": 2.098, "bader_charge_e": -1.32}}, "mean_anion_shifts_from_fluorite_A": {"tetragonal_along_a": 0.353, "polar_along_c": 0.118, "antipolar_along_c": 0.153}}, "gap_eV": {"r²SCAN+rVV10": 3.63, "HSE06": 4.9}}}, "changes": {"from": "ZrO2 with Ti on 12.5% of the cation sites, stress-free", "the barrier to uniform reversal by the tetragonal structure, in meV per formula unit": {"r²SCAN+rVV10": 0.8, "PBEsol": -0.7, "LDA": 1.0, "HSE06": -0.2, "methods_agree_on_the_sign": "too close to tell among these, but there is no value in r²SCAN"}, "the barrier to uniform reversal with the layers changing roles, in meV per formula unit": "Not compared, as the two cases' bands pass by different structures halfway.", "the barrier to uniform reversal across the cation planes, in meV per formula unit": {"r²SCAN+rVV10": 5.5, "r²SCAN": 9.6, "PBEsol": 5.0, "LDA": 3.2, "HSE06": 9.2, "methods_agree_on_the_sign": "yes"}, "the barrier on the lowest free path found, in meV per formula unit": {"r²SCAN+rVV10": 0.4, "r²SCAN": 0.3, "PBEsol": 0.3, "methods_agree_on_the_sign": "too close to tell", "note": "In the other case HSE06's point may lie under its own top."}, "the polarisation that reverses by the tetragonal structure, in μC/cm²": {"r²SCAN+rVV10": -0.8, "r²SCAN": -1.4, "PBEsol": -0.6, "LDA": -0.1, "methods_agree_on_the_sign": "too close to tell"}, "the polarisation that reverses across the cation planes, in μC/cm²": {"r²SCAN+rVV10": 0.7, "r²SCAN": 0.2, "PBEsol": 0.5, "LDA": 0.1, "methods_agree_on_the_sign": "too close to tell"}}, "r²SCAN+rVV10_structure_at_the_top_with_the_layers_changing_roles": {"cell_A": [[10.52, 0.0, 0.0], [0.0, 10.034, 0.0], [0.206, -0.167, 10.139]], "fractional_positions": {"Ti": "0.0221 0.9941 0.0118; 0.2324 0.5084 0.2645; 0.5240 0.4946 0.5194; 0.4831 0.7432 0.7501", "Zr": "0.0080 0.0031 0.5096; 0.9901 0.2341 0.2503; 0.9919 0.2457 0.7656; 0.0133 0.4999 0.0121; 0.0054 0.4991 0.5106; 0.9908 0.7436 0.2579; 0.9953 0.7509 0.7645; 0.2457 0.0101 0.2621; 0.2421 0.0012 0.7601; 0.2590 0.2596 0.0232; 0.2532 0.2522 0.5124; 0.2417 0.5020 0.7574; 0.2619 0.7487 0.0109; 0.2529 0.7442 0.5037; 0.5001 0.0022 0.0143; 0.5097 0.9980 0.5110; 0.5009 0.2563 0.2704; 0.4853 0.2428 0.7594; 0.5053 0.5135 0.0042; 0.4969 0.7431 0.2649; 0.7417 0.0014 0.2553; 0.7418 0.0093 0.7639; 0.7452 0.2553 0.0078; 0.7606 0.2453 0.5110; 0.7425 0.5022 0.2570; 0.7469 0.5102 0.7602; 0.7501 0.7566 0.0111; 0.7571 0.7469 0.5144", "O": "0.1486 0.1296 0.1359; 0.1042 0.1374 0.3873; 0.1462 0.1323 0.6388; 0.0883 0.1201 0.8903; 0.0916 0.3814 0.1553; 0.1745 0.4001 0.4050; 0.0891 0.3847 0.6525; 0.1585 0.3802 0.9015; 0.1533 0.6269 0.1387; 0.0960 0.6324 0.3856; 0.1490 0.6298 0.6343; 0.1030 0.6313 0.8864; 0.0883 0.8854 0.1499; 0.1625 0.8901 0.4031; 0.0884 0.8884 0.6546; 0.1637 0.8856 0.9070; 0.3995 0.1414 0.1378; 0.3559 0.1258 0.3873; 0.3934 0.1052 0.6395; 0.3430 0.1194 0.8914; 0.3359 0.3911 0.1646; 0.4257 0.3729 0.4246; 0.3339 0.3509 0.6645; 0.4103 0.3646 0.9086; 0.4051 0.6435 0.1220; 0.3374 0.6223 0.3625; 0.4080 0.6067 0.6265; 0.3516 0.6170 0.8803; 0.3440 0.8865 0.1405; 0.4073 0.8635 0.4060; 0.3340 0.8442 0.6625; 0.4204 0.8581 0.8936; 0.6477 0.1331 0.1378; 0.6045 0.1280 0.3866; 0.6433 0.1257 0.6346; 0.5923 0.1413 0.8899; 0.5881 0.3907 0.1521; 0.6665 0.3822 0.4043; 0.5875 0.3843 0.6534; 0.6605 0.4036 0.9078; 0.6483 0.6329 0.1363; 0.5928 0.6194 0.3902; 0.6507 0.6223 0.6307; 0.5946 0.6508 0.8773; 0.5878 0.8878 0.1563; 0.6592 0.8802 0.4040; 0.5808 0.8715 0.6604; 0.6687 0.9082 0.9191; 0.9029 0.0957 0.1260; 0.8543 0.1124 0.3832; 0.8962 0.1203 0.6347; 0.8389 0.1407 0.8748; 0.8374 0.3482 0.1617; 0.9198 0.3534 0.4063; 0.8402 0.3669 0.6531; 0.9065 0.3764 0.9040; 0.8975 0.6066 0.1375; 0.8480 0.6138 0.3872; 0.9005 0.6229 0.6366; 0.8501 0.6362 0.8826; 0.8336 0.8466 0.1667; 0.9140 0.8585 0.4093; 0.8365 0.8645 0.6600; 0.9186 0.8827 0.9129"}}, "notes_on_the_results": {"doubts": ["In r²SCAN the band by the tetragonal structure settled on another way than in r²SCAN+rVV10, so its top (23.5 meV per formula unit) isn't counted as this route's barrier.", "On the free path HSE06 has only a point at the r²SCAN+rVV10 top, and is much lower there. Its own top may lie elsewhere on that path and be higher."]}, "run_times": ["tighter r²SCAN+rVV10 relaxations of the phases in our DFT code, 6 runs (96 atoms): 39 to 87 s each on 8 vCPUs (AMD EPYC, AMD EPYC 9755).", "one route's r²SCAN+rVV10 relaxations and elastic bands in our DFT code, with starts and steps from PET-MAD, 3 runs (96 atoms): 604 to 999 s each on 8 vCPUs (AMD EPYC 9755).", "a search for paths with PET-MAD, and its r²SCAN+rVV10 saddles in our DFT code, 2 runs (96 atoms): 1,010 to 1,486 s each on 16 vCPUs (Intel Xeon 6975P-C).", "r²SCAN+rVV10 single points in our DFT code, with a search for lower electronic states and Bader charges (96 atoms): 1,690 s on 8 vCPUs (AMD EPYC 9755).", "the phases, bands and saddle relaxed again in r²SCAN, in our DFT code, with steps from PET-MAD (96 atoms): 3,065 s on 8 vCPUs (AMD EPYC 9755).", "tighter r²SCAN relaxations of the phases in our DFT code (96 atoms): 225 s on 8 vCPUs (AMD EPYC 9755).", "r²SCAN single points in our DFT code, with a search for lower electronic states (96 atoms): 959 s on 8 vCPUs (AMD EPYC 9755).", "the phases, bands and saddle relaxed again in PBEsol, in our DFT code, with steps from PET-MAD (96 atoms): 1,113 s on 8 vCPUs (AMD EPYC 9755).", "tighter PBEsol relaxations of the phases in our DFT code (96 atoms): 161 s on 8 vCPUs (AMD EPYC 9755).", "PBEsol single points in our DFT code, with a search for lower electronic states (96 atoms): 221 s on 8 vCPUs (AMD EPYC 9755).", "the phases, bands and saddle relaxed again in LDA, in our DFT code, with steps from PET-MAD (96 atoms): 1,661 s on 8 vCPUs (AMD EPYC 9755).", "tighter LDA relaxations of the phases in our DFT code (96 atoms): 194 s on 8 vCPUs (AMD EPYC 9755).", "LDA single points in our DFT code, with a search for lower electronic states (96 atoms): 141 s on 8 vCPUs (AMD EPYC 9755).", "HSE06 single points in our DFT code, with a search for lower electronic states (96 atoms): 58 s on one H100.", "r²SCAN+rVV10 single points in our DFT code, with a search for lower electronic states and Berry phases (96 atoms): 1,698 s on 8 vCPUs (AMD EPYC 9755).", "r²SCAN single points in our DFT code, with a search for lower electronic states and Berry phases (96 atoms): 2,792 s on 8 vCPUs (AMD EPYC 9755).", "PBEsol single points in our DFT code, with a search for lower electronic states and Berry phases (96 atoms): 376 s on 8 vCPUs (AMD EPYC 9755).", "LDA single points in our DFT code, with a search for lower electronic states and Berry phases (96 atoms): 369 s on 8 vCPUs (AMD EPYC 9755)."]}